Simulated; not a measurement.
{"formula": "La3Pd2Ge7", "space_group": "P2/m", "property": "Bader charges", "method": {"name": "r²SCAN, with Bader's analysis of the density", "program": "our DFT code", "known_error": "In our tests on over 100 crystals, our DFT code's and VASP's mean charges of an element differed by 0.01 e in the median, and by about 0.3 e at most, in perchlorates, where our DFT code's match a calculation with all the electrons."}, "notes": ["Sites are numbered by element in the order of the structure's list, and are given only where an element's atoms differ by 0.05 e or more.", "A Bader charge is not an oxidation state: in a salt it's usually smaller, and in an alloy it also counts how the atoms share the space.", "Our own script averages the atoms' charges, and gives any maximum of the density on a bond between two like atoms of a non-metal or metalloid to those atoms.", "Electrons between the atoms, as in an electride, count as an atom's unless the density has a maximum there."], "structure": {"cell": {"a": 4.415, "b": 4.395, "c": 13.401, "beta": 98.7}, "sites": [["La", "1a", 0, 0, 0], ["La", "2n", 0.3093, 0.5, 0.6348], ["Pd", "2m", 0.1184, 0, 0.2607], ["Ge", "1e", 0.5, 0.5, 0], ["Ge", "2m", 0.2267, 0, 0.4487], ["Ge", "2m", 0.4159, 0, 0.8286], ["Ge", "2n", 0.154, 0.5, 0.171]], "relaxed_in": "r²SCAN", "starting_structure": "a calculated one from the Alexandria database"}, "values": {"mean_charges_e": {"La": 1.51, "Pd": -0.8, "Ge": -0.42}, "charges_of_unlike_sites_e": {"La1": 1.44, "La2": 1.54, "Ge1": -0.4, "Ge2": -0.74, "Ge3": -0.24, "Ge4": -0.28}, "mean_basin_volumes_Å3": {"La": 21.9, "Pd": 20.3, "Ge": 21.5}}, "ground_state": {"method": "r²SCAN", "program": "our DFT code", "energy_above_hull_meV_per_atom": 59, "magnetic_order": "none"}, "run_times": {"this_property": ["Our DFT code, r²SCAN single point with Bader charges (12 atoms, 360 k-points): 21 s on 16 vCPUs (AMD EPYC)."]}}